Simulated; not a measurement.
{"formula": "AuAs2", "space_group": "C2/c", "property": "relaxed structure and formation energy", "method": {"name": "r²SCAN", "program": "dft", "known_error": "On compounds other than oxides and halides in our tests, it missed measured formation enthalpies by 0.06 eV per atom and volumes by 1.6% on average. Its competing phases and elements may have used any of our builds. Put on one zero, their energies agreed within 0.13 meV per atom in nine of ten, but about one magnetic run in fifty ended in another state."}, "notes": ["A learned potential took the relaxation's first steps, and DFT finished it. No distortion of lower symmetry was looked for, except any that an order of spins or orbitals brings, so the crystal may be unstable against one.", "The values with spin–orbit coupling rest on a further run, with no atom moved. All the others leave it out.", "The hull is built from a list of measured and predicted phases of these elements, in the same method. Most of those were relaxed by a learned potential and then loosely by DFT, which in a few left the potential's cell as it was.", "In our tests the cohesive energies of 22 transition metals missed by 0.4 eV per atom on average, and a compound carries its elements' errors in proportion.", "The states at the Fermi level are averaged over about 0.1 eV.", "The formation energy is relative to fcc Au and black As (not its usual form)."], "values": {"formation_energy_eV_per_atom": -0.035, "energy_above_hull_meV_per_atom": 5, "cohesive_energy_eV_per_atom": 3.09, "band_gap_eV": 0.0, "states_at_fermi_level_per_eV_per_atom": 0.39, "unenhanced_sommerfeld_coefficient_mJ_per_K2_per_mol_of_atoms": 0.91, "density_g_per_cm3": 8.78, "volume_Å3_per_atom": 21.85, "magnetic_order": "none", "formation_energy_with_spin_orbit_eV_per_atom": -0.036, "band_gap_with_spin_orbit_eV": 0.0, "states_at_fermi_level_with_spin_orbit_per_eV_per_atom": 0.39, "dimensions_of_bonding": 3, "is_polar": false, "nearest_neighbours_Å": {"As–As": 2.46, "Au–As": 2.57}, "neighbours": {"Au": "4 As (2 at 2.57 and 2 at 2.60 Å) and 2 Au at 3.32 Å [AuAs₄ square]", "As": "2 As at 2.46 and 2.50 Å and 2 Au at 2.57 and 2.60 Å"}, "lowest_mixture_of_other_formulas": [{"formula": "Au2As3", "space_group": "C2/m", "share_of_atoms": 0.833, "formation_energy_eV_per_atom": -0.048, "structure_is_by_analogy": true}, {"formula": "As", "share_of_atoms": 0.167}], "energy_above_that_mixture_meV_per_atom": 5}, "structure": {"cell": {"a": 7.294, "b": 6.533, "c": 6.556, "beta": 122.91}, "sites": [["Au", "4c", 0.25, 0.25, 0], ["As", "8f", 0.1979, 0.1185, 0.3389]], "relaxed_in": "r²SCAN", "before_relaxation": {"source": "a calculated one, made by putting other elements into a structure from the Materials Project or the Crystallography Open Database and relaxing it with the learned potential PET-OMat", "space_group": "C2/c", "cell": {"a": 7.321, "b": 6.608, "c": 6.641, "beta": 123.19}, "sites": [["Au", "4c", 0.25, 0.25, 0], ["As", "8f", 0.2007, 0.1183, 0.3404]]}}, "notes_on_the_results": {"notes": ["Through its 4 As, Au shares corners with 4 Au (Au–As–Au 127°).", "Another structure of this formula, one built by analogy with a form of AuSb₂, in space group Pa-3, lies 36 meV per atom above the crystal.", "The relaxed crystal is itself among the listed phases, one built by analogy with a form of AuGeAs.", "No lower state came from starting with parallel spins."]}, "run_times": {"relaxation_and_ground_state": ["r²SCAN single point, 5 runs (6 atoms): from 9 s (75 k-points, spin-polarised) to 22 s (704 k-points) on 4 vCPUs (AMD EPYC), summing to 70 s.", "r²SCAN relaxation (6 atoms, 288 k-points, 7 steps): 12 s on 16 vCPUs (AMD EPYC).", "r²SCAN single point with band energies (6 atoms, 360 k-points, bands at 447 k-points): 13 s on 16 vCPUs (AMD EPYC).", "r²SCAN single point with density of states (6 atoms, 147 k-points, 1,176-point k-mesh for the density of states): 8 s on 16 vCPUs (AMD EPYC).", "r²SCAN+SOC single point with density of states (6 atoms, 147 k-points, 1,176-point k-mesh for the density of states): 30 s on 16 vCPUs (AMD EPYC).", "Together these used 21 vCPU-minutes."]}}